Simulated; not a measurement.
{"formula": "Y4Al4O11", "space_group": "P1", "property": "Seebeck coefficient against doping and temperature", "of": {"carriers": "holes"}, "method": {"name": "Boltzmann equation at a constant relaxation time, on r²SCAN's bands with spin–orbit coupling", "program": "The DFT code and BoltzTraP2 26.3.1", "known_error": "In our only tests with gaps over 1 eV in r²SCAN, on three oxides and TiCoSb, whose gaps reach 2.2 eV, it fell short of all 14 measured coefficients, typically by a third."}, "notes": ["BoltzTraP2 interpolated the bands from 484 k-points that symmetry leaves distinct, and misses further points near the edges by about 1 meV.", "Each mass is that of one parabolic band with as many holes and the same conductivity or Seebeck coefficient.", "While one sign of carrier conducts, the coefficient depends on how the relaxation time changes with energy, and not on its length. The second set of values has scattering in proportion to the density of states, which in doped crystals missed measurements by more, nearly always falling short, and sometimes had the wrong sign.", "The highest power factor is sought among the dopings of 10¹⁷ to 10²¹ per cm³ that give the coefficient the carriers' own sign, and leave the Fermi level within 0.5 eV of the gap.", "Doping only moves the Fermi level in the static crystal's bands, which is crude at 10²¹ per cm³. Phonon drag and polarons are left out, and whether the crystal can be so doped or so heated isn't calculated.", "The remaining notes are on the crystal's structure and ground state.", "The gap in r²SCAN is typically 20 to 30% too narrow, by our tests."], "caution": "Some of these results are doubtful; see the notes after them.", "structure": {"cell": {"a": 5.183, "b": 5.309, "c": 7.375, "alpha": 89.96, "beta": 89.92, "gamma": 89.84}, "sites": [["Y", "1a", 0, 0, 0], ["Y", "1a", 0.0222, 0.1017, 0.5], ["Y", "1a", 0.4956, 0.6001, 0.5039], ["Y", "1a", 0.5221, 0.4998, 0.0019], ["Al", "1a", 0.0102, 0.5513, 0.2509], ["Al", "1a", 0.0111, 0.5493, 0.7503], ["Al", "1a", 0.5112, 0.0492, 0.751], ["Al", "1a", 0.5113, 0.0505, 0.2516], ["O", "1a", 0.0941, 0.5709, 0.0002], ["O", "1a", 0.2194, 0.8424, 0.294], ["O", "1a", 0.2186, 0.8432, 0.707], ["O", "1a", 0.3032, 0.3432, 0.2966], ["O", "1a", 0.4267, 0.0738, 0], ["O", "1a", 0.5908, 0.0321, 0.5018], ["O", "1a", 0.7177, 0.7579, 0.7944], ["O", "1a", 0.7194, 0.7603, 0.2058], ["O", "1a", 0.8018, 0.2588, 0.7934], ["O", "1a", 0.8037, 0.2583, 0.2066], ["O", "1a", 0.9266, 0.531, 0.5004]], "relaxed_in": "r²SCAN", "starting_structure": "a calculated one from the Open Quantum Materials Database"}, "values": {"net_doping_per_cm3": [1e+18, 1e+19, 1e+20, 1e+21], "seebeck_coefficient_microvolt_per_K": {"300 K": [575, 377, 182, 33], "600 K": [639, 441, 243, 65], "900 K": [675, 477, 279, 92]}, "seebeck_coefficient_with_scattering_by_density_of_states_microvolt_per_K": {"300 K": [551, 355, 169, 23], "600 K": [623, 424, 228, 46], "900 K": [656, 458, 260, 67]}, "seebeck_coefficient_by_axis_microvolt_per_K": {"best conducting": {"300 K": [575, 377, 182, 31], "600 K": [637, 439, 241, 61], "900 K": [672, 474, 276, 87]}, "second": {"300 K": [576, 378, 184, 35], "600 K": [642, 444, 246, 69], "900 K": [680, 482, 284, 98]}, "third": {"300 K": [528, 331, 143, 43], "600 K": [615, 417, 226, 85], "900 K": [673, 475, 281, 120]}}, "conductivity_over_relaxation_time_1e18_per_ohm_m_s": {"300 K": [0.024, 0.24, 2.3, 19], "600 K": [0.022, 0.22, 2.1, 18], "900 K": [0.02, 0.2, 2.0, 17]}, "conductivity_over_relaxation_time_by_axis_1e18_per_ohm_m_s": {"best conducting": {"300 K": [0.043, 0.43, 4.2, 33], "600 K": [0.039, 0.39, 3.8, 31], "900 K": [0.036, 0.36, 3.5, 29]}, "second": {"300 K": [0.028, 0.28, 2.7, 23], "600 K": [0.026, 0.26, 2.6, 23], "900 K": [0.025, 0.25, 2.4, 22]}, "third": {"300 K": [0.00058, 0.0057, 0.046, 0.29], "600 K": [0.0004, 0.004, 0.037, 0.29], "900 K": [0.00035, 0.0035, 0.034, 0.3]}}, "fermi_level_below_the_valence_band_top_eV": {"300 K": [-0.11, -0.05, 0.02, 0.21], "600 K": [-0.27, -0.15, -0.03, 0.2], "900 K": [-0.45, -0.27, -0.08, 0.19]}, "conductivity_mass_in_electron_masses": {"300 K": [1.2, 1.2, 1.2, 1.5], "600 K": [1.3, 1.3, 1.3, 1.6], "900 K": [1.4, 1.4, 1.4, 1.7]}, "seebeck_mass_in_electron_masses": {"300 K": [1.9, 1.9, 1.8, 1.1], "600 K": [1.5, 1.5, 1.5, 1.1], "900 K": [1.4, 1.4, 1.3, 1.1]}, "highest_power_factor_over_relaxation_time_1e10_W_per_m_K2_s": {"300 K": 7.7, "600 K": 14, "900 K": 20}, "doping_at_that_power_factor_per_cm3": {"300 K": 1e+20, "600 K": 2e+20, "900 K": 3e+20}, "seebeck_coefficient_at_that_power_factor_microvolt_per_K": {"300 K": 167, "600 K": 172, "900 K": 175}, "gap_of_these_bands_eV": 2.2}, "ground_state": {"method": "r²SCAN", "program": "dft", "energy_above_hull_meV_per_atom": 82, "magnetic_order": "none"}, "notes_on_the_results": {"notes": ["The bands have a gap of 2.20 eV, against a gap of 2.20 eV without spin–orbit coupling.", "Within 0.3 eV of their top, the valence bands have maxima at the zone-boundary point k = (0.5, 0.5, 0.5) (one valley). Here k is in the reciprocal axes of the conventional cell. Valleys with a barrier of under 15 meV between them count as one.", "The values without an axis are for grains of all orientations side by side. In so low a symmetry the axes are the conductivity's principal ones, which are found anew at each doping and temperature. It can conduct under 5% as well along the third as it does at best, so the coefficient there is of little use."]}, "run_times": {"this_property": ["r²SCAN+SOC single point with band energies, 3 runs (19 atoms, 48 k-points): from 39 s (bands at 98 k-points) to 1.7 min (bands at 267 k-points) on 16 vCPUs (AMD EPYC), summing to 3.3 min.", "BoltzTraP2, band interpolation and Boltzmann transport (19 atoms, 12 bands, 484 irreducible k-points): 8 s on 4 vCPUs (Intel Xeon).", "BoltzTraP2, band interpolation and search for valleys (19 atoms, 12 bands, 484 irreducible k-points): 5 s on 4 vCPUs (Intel Xeon).", "Together these used 54 vCPU-minutes."]}}